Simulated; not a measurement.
{"formula": "Y2Ag5Zn12", "space_group": "R-3m", "property": "optical response and colour of a metal", "method": {"name": "r²SCAN", "program": "dft", "known_error": "In our tests on 21 metals, its reflectance near 633 nm missed the measured one by 4 percentage points in the median, but by 19 to 28 in copper, TiN and AuAl₂, and in an earlier test by 38 in VN."}, "notes": ["The spectrum is that of independent particles, without local fields or spin–orbit coupling. The free electrons' damping isn't calculated, but taken as 0.1 eV. The transitions between bands are smeared by 0.1 eV, and their lifetimes, which would smooth peaks and dips, are left out.", "A reflectance is a flat surface's at normal incidence, and the colour is that of its mirror reflection in daylight. They and ε are means over polarisations. The film is free-standing and has that mean ε, and the sunlight is AM1.5G. The sphere is far smaller than the wavelength, and a value for a range is a mean over photon energy.", "r²SCAN puts the filled d bands of Ag too high, so any transitions from them begin too low, in a true metal by some tenths of an eV.", "The lowest plasmon is taken as the first energy at which ε₁ rises through zero with an ε₂ under 2, or under 5 if that zero is sharp. The strongest peak of energy loss can lie far higher. Over 8 eV ε₁ often grazes zero, so the plasmon can be many eV wide, and another zero could have counted. Its energy hasn't been tested against measurement."], "structure": {"cell": {"a": 9.115, "c": 13.192}, "sites": [["Y", "6c", 0, 0, 0.3422], ["Ag", "6c", 0, 0, 0.1035], ["Ag", "9d", 0.5, 0, 0.5], ["Zn", "18f", 0.3031, 0, 0], ["Zn", "18h", 0.1597, 0.8403, 0.489]], "relaxed_in": "r²SCAN", "starting_structure": "a calculated one from the Alexandria database"}, "values": {"unscreened_plasma_energy_of_free_electrons_eV": 4.51, "least_unscreened_plasma_energy_over_polarisations_eV": 4.3, "polarisation_of_plasmon_and_onset": "along c", "lowest_plasmon_eV": 11.01, "interband_onset_eV": null, "reflectance_percent": {"450 nm": 55, "550 nm": 55, "633 nm": 64, "650 nm": 67}, "permittivity_at_633_nm": {"ε1": -8.9, "ε2": 13}, "interband_ε2": {"0.5 eV": 140, "0.75 eV": 88, "1 eV": 55, "1.25 eV": 32, "1.5 eV": 19, "2 eV": 12, "3 eV": 13, "5 eV": 5.4}, "plasmonic_quality_−ε1/ε2_at_633_nm": 0.71, "colour_CIELAB": {"L*": 80, "a*": 5, "b*": 2, "C*": 5}, "sunlight_absorbed_by_an_opaque_piece_percent": 30, "daylight_through_a_10_nm_film_percent": 31, "width_of_hyperbolic_range_eV": 0.0, "absorption_of_a_small_sphere_in_water_um2_per_um3": {"400 to 700 nm": 19, "700 to 1350 nm": 3.2}, "mean_interband_ε2_from_800_to_2500_nm": 61}, "ground_state": {"method": "r²SCAN", "program": "dft", "energy_above_hull_meV_per_atom": 32, "magnetic_order": "none"}, "notes_on_the_results": {"notes": ["The free electrons' plasma energy is 4.51 eV (4.3 across c and 4.9 along c). The plasmon is given for light polarised along c, where the crystal conducts best. With the transitions between bands, the lowest plasmon lies at 11.01 eV, where that polarisation's ε₁ rises through zero and ε₂, with the free electrons' part, is 1.2.", "For light polarised along c, the ε₂ of the transitions between bands is already over 1 at 0.3 eV, the lowest energy that is looked at, so no onset is given. A clear window, in which it stays under 1 just above the plasmon, is looked for only where the plasmon lies under 5 eV.", "At 633 nm, depending on the polarisation, it reflects 62% across c and 67% along c, a contrast of 5 points.", "The absorption of a small sphere of it in water has no strong, clear peak between 0.5 and 5 eV, but rises to 94 μm² per μm³ by 5 eV. The sphere's plasmon needs ε₁ near −3.5 and a small ε₂."]}, "run_times": {"this_property": ["r²SCAN single point with independent-particle optics (19 atoms, 200 k-points, 237 bands, k·p interpolation between the k-points): 6.2 min on 4 vCPUs (Intel Xeon)."]}}